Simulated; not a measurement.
{"formula": "Tl2AgAlF6", "space_group": "Fm-3m", "property": "Bader charges", "method": {"name": "r²SCAN, with Bader's analysis of the density", "program": "our DFT code", "known_error": "In our tests on over 100 crystals, our DFT code's and VASP's mean charges of an element differed by 0.01 e in the median, and by about 0.3 e at most, in perchlorates, where our DFT code's match a calculation with all the electrons."}, "notes": ["A Bader charge is not an oxidation state: in a salt it's usually smaller, and in an alloy it also counts how the atoms share the space.", "Our own script averages the atoms' charges, and gives any maximum of the density on a bond between two like atoms of a non-metal or metalloid to those atoms.", "The values leave out spin–orbit coupling.", "The remaining notes are on the crystal's structure and ground state.", "r²SCAN puts Cu's and Ag's filled d levels too high, so such a compound's gap is typically 1 to 2 eV too narrow, and can close.", "With spin–orbit coupling a gap in r²SCAN is usually too narrow, so it needn't be nearer the real one than the gap without."], "values": {"mean_charges_e": {"Tl": 0.89, "Ag": 0.8, "Al": 2.63, "F": -0.87}, "mean_basin_volumes_Å3": {"Tl": 26.4, "Ag": 17.9, "Al": 3.0, "F": 13.2}}, "structure": {"cell": {"a": 8.486}, "sites": [["Tl", "8c", 0.25, 0.25, 0.25], ["Ag", "4a", 0, 0, 0], ["Al", "4b", 0.5, 0.5, 0.5], ["F", "24e", 0.2861, 0, 0]], "relaxed_in": "r²SCAN", "starting_structure": "a calculated one from the Open Quantum Materials Database"}, "ground_state": {"method": "r²SCAN", "program": "our DFT code", "energy_above_hull_meV_per_atom": 0, "magnetic_order": "none"}, "run_times": {"this_property": ["Our DFT code, r²SCAN single point with Bader charges (10 atoms, 6×6×6 k-mesh): 11 s on 4 vCPUs (Intel Xeon)."]}}